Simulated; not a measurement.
{"formula": "Cs3RbCu2F9", "space_group": "P-3m1", "property": "refractive index and optical absorption", "method": {"name": "r²SCAN by independent particles, moved to HSE06's gap, without excitons, local fields, phonons or spin–orbit coupling", "program": "dft", "known_error": "We have no test on magnets, and in our tests on 54 other crystals with direct gaps over 1.2 eV, it missed the refractive index measured below the gap by 3% on average."}, "notes": ["In a magnet one shift for all transitions is crude, and those within an ion's own shell, which colour many such crystals, are missing. Its magnetic order, with its orbitals, has less symmetry than the given structure, and so adds to any difference between polarisations. Domains, or warmth, would average that part out.", "HSE06 can hold up moments and open a false gap in a compound of more than divalent copper that is really a metal.", "The onsets share the error of HSE06's gap. In our tests on 44 magnetic insulators of 3d metals, HSE06 missed the measured gap, mostly an edge of absorption, by 0.7 eV on average, and was usually too wide.", "The remaining notes are on the crystal's structure and ground state.", "r²SCAN can choose the wrong magnetic order, or give one to a crystal that really has none."], "caution": "Some of these results are doubtful; see the notes after them.", "values": {"refractive_index_at_long_wavelengths": 2.38, "electronic_permittivity": 5.65, "refractive_index_at_589_nm": 1.71, "refractive_index_at_589_nm_by_polarisation": {"across c": 1.71, "along c": 1.72}, "birefringence_at_long_wavelengths": 1.564, "birefringence_at_589_nm": 1.317, "abbe_number": null, "onset_of_direct_absorption_at_1_per_μm_eV": 0.9, "onset_above_band_gap_eV": 0.03, "onset_of_direct_absorption_at_10_per_μm_eV": 0.9, "direct_absorption_at_589_nm_per_μm": 0.055, "efficiency_of_an_ideal_solar_cell_0.5_μm_thick_by_direct_absorption_percent": 16.2}, "structure": {"cell": {"a": 6.173, "c": 7.857}, "sites": [["Cs", "1a", 0, 0, 0], ["Cs", "2d", "1/3", "2/3", 0.3322], ["Rb", "1b", 0, 0, 0.5], ["Cu", "2d", "1/3", "2/3", 0.8599], ["F", "3e", 0.5, 0, 0], ["F", "6i", 0.1889, 0.8111, 0.7174]], "relaxed_in": "r²SCAN", "starting_structure": "a calculated one from the Alexandria database"}, "ground_state": {"method": "r²SCAN", "program": "dft", "energy_above_hull_meV_per_atom": 47, "magnetic_order": "antiferromagnetic"}, "notes_on_the_results": {"notes": ["Every transition is moved up by 0.36 eV, which makes the least direct gap 0.90 eV, as in HSE06. The band gap in HSE06 is 0.87 eV, and without phonons nothing is absorbed between the two.", "The transition across r²SCAN's least direct gap is weak: its Kane energy 2|p|²/m is 0.17 eV, as a mean over polarisations (0.18 across c and 0.14 along c). No transition at that point up to 3.0 eV higher has a mean Kane energy of 1 eV. But absorption is strong just above that gap, so the transition across the least direct gap doesn't describe the edge.", "Some polarisation reaches 1 per μm at 0.90 eV, and each has done so by 1.25 eV. But they don't all reach it at once until 1.94 eV.", "Up to 8 eV, the mean ε₂, smoothed by 0.1 eV, has peaks of 0.73 at 2.3 eV, 2.2 at 2.8 eV, 0.40 at 3.4 eV and 2.2 at 5.1 eV.", "Light of 589 nm lies above the direct gap, so the index there is the real part of a complex one, which we haven't tested and which can change fast with the wavelength. The mean index rises by 0.1549 from 656 to 486 nm, for an Abbe number of 4.7, which doesn't count, since the crystal absorbs at or near those wavelengths.", "Sunlight (AM1.5G) offers 52.1 mA/cm² above the band gap of 0.87 eV, of which a film 500 nm thick on a mirror, with no reflection at its front, absorbs 30.9. With only the radiative loss of a perfect absorber with that gap, a film's efficiency would be 16.2%.", "The order of its spins splits polarisations that the given structure makes alike, so the spread of the onsets is unsure, and the birefringence may owe something to that order.", "The remaining notes are on the crystal's structure and ground state.", "In its magnetic order, a distortion strains the crystal by up to 2.2% and shifts atoms by up to 0.06 Å, which is averaged out in the structure that is given.", "Without a U, the gap in r²SCAN of a compound with moments on an open d shell can be several times too narrow."]}, "run_times": {"this_property": ["HSE06 single point with band energies (30 atoms, 24 k-points, bands at 4 k-points, spin-polarised): 2.0 min on 32 vCPUs (Intel Xeon).", "PBEsol+U single point (30 atoms, 9 k-points, spin-polarised): 16 s on 4 vCPUs (Intel Xeon).", "HSE06 single point (30 atoms, 24 k-points, spin-polarised): 63 s on 32 vCPUs (Intel Xeon).", "r²SCAN single point with independent-particle optics (30 atoms, 72 k-points, 36-point k-mesh for the optics, 241 bands, k·p interpolation between the k-points, spin-polarised): 2.0 min on 16 vCPUs (Intel Xeon).", "r²SCAN single point with independent-particle optics (30 atoms, 72 k-points, 1 k-point for the optics, 41 empty bands, spin-polarised): 68 s on 16 vCPUs (Intel Xeon).", "Together these used 2.5 vCPU-hours."]}}